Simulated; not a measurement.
{"material": "Pnma Co₂Si(001) on P-3m1 Ta₂C(01-11)", "family": "joints between two conductors", "design": {"substrate": "Ta2C", "film": "Co2Si", "fit": 1}, "method": "One abrupt interface between two stoichiometric slabs in vacuum, at 0 K, with the film strained to the substrate. Indices are on the axes of each space group's standard setting. Each crystal was relaxed beforehand in r²SCAN+rVV10 in VASP. The learned potential PET-MAD ranked its faces and endings, and with D3 chose the arrangement, and but for magnetic metals and some other magnets set the film's thinning and inner displacements and each slab's far face, which DFT holds as they are. r²SCAN+rVV10 in our DFT code (PAW, 480 eV, dipole correction) relaxed up to 6 Å on each side of the interface, and the same atoms of each slab alone, for up to three pairs of endings. The values are those of the pair with the highest work of separation less the cost of its two cuts, which is the potential's less what the bare slabs gain in DFT.", "check_against_measurements": {"summary": "The works were compared with published values for 30 pairs. The 6 pairs of solid elements, whose values rest on estimated surface energies, were 0.27 J/m² off (root mean square), but the 24 of a metal on a carbide, nitride or boride, mostly measured as liquid drops and then raised by 28% (the median by which the solid metals' calculated surface energies exceed their liquids' measured surface tensions), were 1.3 J/m² too high on average, and their differences hardly beat predicting none (1.15 against 1.26 J/m²). The work functions of 41 faces, nearly all of elements, were 0.31 eV off, and 0.11 eV too low on average. Works between other compounds, and the distance, are unchecked. About a fifth of the library was added after this comparison: most of its magnets, ordered alloys and semimetals, every crystal of over 24 atoms, and those with Pr, Nd or a noble gas.", "properties": {"work of separation": {"bar": "missed, with an error in a change of 1.18 J/m², against a bar of 0.45 and 1.44 for predicting no change", "least_change_taken_as_resolved": "1.45 J/m²"}, "contact potential": {"bar": "missed, with an error in a change of 0.41 eV, against a bar of 0.30 and 0.82 for predicting no change", "least_change_taken_as_resolved": "0.45 eV"}}}, "warnings": ["Co₂Si is taken to have no magnetic order, and so has no spin here, whether or not r²SCAN would give it a moment.", "Nothing tests how far the two crystals would react in time, or whether this interface could be grown. Other faces, endings or oxygen contents can give very different values."], "substrate": {"formula": "Ta2C", "space_group": "P-3m1", "lattice_lengths_A": [3.103, 3.103, 4.935], "face": "(01-11)", "cells_in_the_ending": 1, "outer_planes_before_relaxing": "TaC, Ta at 0.4 Å, TaC at 2.5 Å, Ta at 2.7 Å", "on_the_relaxed_bare_face": "each element's outermost atom lies at a depth of 0.0 Å for C and 0.1 Å for Ta", "bare_work_function_eV": 4.56}, "film": {"formula": "Co2Si", "space_group": "Pnma", "lattice_lengths_A": [4.798, 3.659, 6.982], "face": "(001)", "cells_in_the_ending": 1, "outer_planes_before_relaxing": "CoSi, Co at 1.1 Å, Co at 1.5 Å, CoSi at 2.4 Å", "on_the_relaxed_bare_face": "each element's outermost atom lies at a depth of 0.0 Å for Co and 0.2 Å for Si", "note": "The lattice lengths are the unstrained crystal's, and the bare levels the strained film's.", "bare_work_function_eV": 4.75}, "fit": "2 cells of Co₂Si(001) on 2 of Ta₂C(01-11), with [110] along [1-213], in 34.9 Å² and 78 atoms; the film is strained by +2.9% and −3.5% in the plane and +0.5% along its normal", "values": {"work_of_separation_J_per_m2": 4.02, "shortest_distance_across_A": 1.89, "contact_potential_eV": 0.19}, "standard_errors": {}, "definitions": {"work_of_separation_J_per_m2": "The energy to part the interface into two relaxed slabs, with the film still strained.", "shortest_distance_across_A": "The shortest distance between an atom of the substrate and one of the film.", "contact_potential_eV": "The film's work function less the substrate's, on the bare faces that join."}, "search": ["the learned potential PET-MAD, with D3's dispersion, relaxed 32 placings, and has a work of separation of 4.38 J/m² for this one", "Ta₂C ends, before relaxing and in one cell of its face, in TaC, Ta at 0.4 Å, TaC at 2.5 Å, Ta at 2.7 Å", "Co₂Si ends, before relaxing and in one cell of its face, in CoSi, Co at 1.1 Å, Co at 1.5 Å, CoSi at 2.4 Å"], "other_endings": [], "bonding": "shortest distance across 1.89 Å (Co–C, the film's atom first); contacts within 1.17 times their covalent radii and 0.7 Å of both atoms' shortest: Co–C 5.7 per nm² at 1.89–1.92 Å, Co–Ta 20.1 per nm² at 2.49–3.33 Å, Si–Ta 11.5 per nm² at 2.62–2.97 Å", "structure": {"cell_A": [[-1.551, 5.619, 0.0], [-6.205, 0.0, 0.0], [0.0, 0.0, 38.4]], "symbols": "Ta C Ta Ta C Ta Ta C Ta Ta C Ta Ta C Ta Ta C Ta Ta C Ta Ta C Ta Ta C Ta Ta C Ta Co Si Co Co Si Co Co Si Co Co Si Co Co Si Co Co Si Co Co Si Co Co Si Co Co Si Co Co Si Co Co Si Co Co Si Co Co Si Co Co Si Co Co Si Co Co Si Co", "substrate_atoms": 30, "positions_from_the_learned_potential_A": [[-6.2, 1.06, 7.17], [-6.2, 5.23, 7.13], [-1.55, 3.74, 7.43], [-6.21, 5.38, 9.44], [-1.55, 3.86, 9.55], [-6.21, 2.33, 9.73], [-1.55, 4.1, 11.74], [-6.21, 2.57, 11.92], [-1.55, 1.04, 12.11], [-6.2, 2.79, 14.09], [-1.56, 1.27, 14.3], [-1.56, 5.36, 14.43], [-1.55, 1.47, 16.48], [-4.68, 5.53, 16.61], [-6.23, 4.02, 16.64], [-3.1, 1.06, 7.17], [-3.1, 5.23, 7.13], [-4.65, 3.74, 7.43], [-3.1, 5.38, 9.44], [-4.65, 3.86, 9.55], [-3.1, 2.33, 9.73], [-4.65, 4.1, 11.74], [-3.1, 2.57, 11.92], [-4.65, 1.04, 12.11], [-3.1, 2.81, 14.14], [-4.64, 1.27, 14.32], [-4.66, 5.36, 14.45], [-4.65, 1.46, 16.54], [-1.55, 5.54, 16.52], [-3.11, 4.1, 16.94], [-5.89, 1.9, 31.27], [-3.99, 0.55, 31.12], [-5.72, 4.02, 30.33], [-3.74, 2.61, 29.99], [-5.79, 1.87, 29.07], [-3.82, 0.4, 28.81], [-5.16, 3.69, 27.96], [-3.16, 2.2, 27.68], [-5.19, 1.46, 26.85], [-3.25, 0.06, 26.44], [-5.07, 3.59, 25.66], [-3.21, 2.28, 25.38], [-5.75, 1.81, 24.46], [-3.89, 0.49, 24.18], [-5.7, 4.03, 23.39], [-3.75, 2.64, 22.99], [-5.76, 1.91, 22.18], [-3.81, 0.38, 21.88], [-5.19, 3.68, 20.97], [-3.15, 2.19, 20.79], [-5.16, 1.4, 19.91], [-5.07, 5.45, 18.58], [-4.93, 3.27, 18.75], [-3.06, 2.18, 18.52], [-3.56, 4.71, 31.27], [-1.66, 3.36, 31.12], [-1.84, 1.21, 30.33], [-7.62, 5.42, 29.99], [-3.46, 4.68, 29.07], [-1.49, 3.21, 28.81], [-1.28, 0.88, 27.96], [-7.04, 5.01, 27.68], [-2.86, 4.27, 26.85], [-0.93, 2.86, 26.44], [-1.2, 0.78, 25.66], [-7.09, 5.09, 25.38], [-3.43, 4.62, 24.46], [-1.56, 3.3, 24.18], [-1.83, 1.22, 23.42], [-7.64, 5.43, 22.98], [-3.5, 4.69, 22.15], [-1.47, 3.22, 21.87], [-1.22, 0.89, 21.14], [-7.05, 4.97, 20.67], [-2.98, 4.28, 19.83], [-0.89, 3.0, 19.29], [-1.47, 0.78, 19.04], [-7.48, 5.33, 18.38]], "relaxed_positions_A": [[-6.2, 1.06, 7.17], [-6.2, 5.23, 7.13], [-1.55, 3.74, 7.43], [-6.21, 5.38, 9.44], [-1.55, 3.86, 9.55], [-6.21, 2.33, 9.73], [-1.55, 4.1, 11.74], [-6.21, 2.57, 11.92], [-1.55, 1.04, 12.11], [-6.21, 2.79, 14.09], [-1.57, 1.27, 14.31], [-1.57, 5.37, 14.44], [-1.57, 1.44, 16.5], [-4.69, 5.51, 16.57], [-6.25, 4.01, 16.66], [-3.1, 1.06, 7.17], [-3.1, 5.23, 7.13], [-4.65, 3.74, 7.43], [-3.1, 5.38, 9.44], [-4.65, 3.86, 9.55], [-3.1, 2.33, 9.73], [-4.65, 4.1, 11.74], [-3.1, 2.57, 11.92], [-4.65, 1.04, 12.11], [-3.11, 2.81, 14.13], [-4.67, 1.27, 14.31], [-4.67, 5.37, 14.44], [-4.67, 1.45, 16.55], [-1.57, 5.54, 16.58], [-3.12, 4.07, 16.89], [-5.84, 1.9, 31.37], [-3.94, 0.55, 31.22], [-5.66, 4.02, 30.44], [-3.69, 2.61, 30.09], [-5.74, 1.87, 29.17], [-3.77, 0.4, 28.91], [-5.11, 3.69, 28.06], [-3.11, 2.2, 27.78], [-5.14, 1.46, 26.96], [-3.2, 0.05, 26.54], [-5.02, 3.59, 25.76], [-3.16, 2.28, 25.48], [-5.7, 1.81, 24.57], [-3.84, 0.49, 24.28], [-5.64, 4.02, 23.48], [-3.68, 2.63, 23.07], [-5.71, 1.91, 22.26], [-3.76, 0.4, 21.98], [-5.17, 3.68, 21.06], [-3.11, 2.21, 20.84], [-5.14, 1.43, 19.96], [-4.95, 5.55, 18.44], [-4.9, 3.35, 18.81], [-3.02, 2.24, 18.57], [-3.51, 4.71, 31.37], [-1.61, 3.36, 31.22], [-1.78, 1.21, 30.44], [-7.57, 5.42, 30.09], [-3.41, 4.68, 29.17], [-1.44, 3.21, 28.91], [-1.23, 0.88, 28.06], [-6.98, 5.01, 27.78], [-2.81, 4.27, 26.96], [-0.87, 2.86, 26.54], [-1.14, 0.78, 25.76], [-7.03, 5.09, 25.48], [-3.37, 4.62, 24.57], [-1.51, 3.3, 24.28], [-1.77, 1.21, 23.51], [-7.57, 5.43, 23.07], [-3.46, 4.69, 22.21], [-1.42, 3.23, 21.97], [-1.18, 0.9, 21.21], [-7.0, 4.99, 20.74], [-2.96, 4.31, 19.87], [-0.84, 3.0, 19.35], [-1.39, 0.81, 19.1], [-7.41, 5.3, 18.45]], "largest_force_eV_per_A": 0.058}, "notes_on_the_results": {"warnings": ["Co₂Si relaxed to a volume 6% under that of the measured structure from which it started."]}, "run_times": ["structure search with the learned potential PET-MAD and D3 (78 atoms): 199 s on 16 vCPUs (Intel Xeon).", "r²SCAN+rVV10 relaxation of a slab in our DFT code, 3 runs (30 to 78 atoms): 55 to 206 s each on 16 vCPUs (Intel Xeon).", "r²SCAN+rVV10 single point of a slab in our DFT code, 3 runs (30 to 78 atoms): 42 to 183 s each on 16 vCPUs (AMD EPYC, Intel Xeon)."]}